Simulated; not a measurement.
{"formula": "BaIn2Si2", "space_group": "Cmcm", "property": "Bader charges", "method": {"name": "r²SCAN, with Bader's analysis of the density", "program": "our DFT code", "known_error": "In our tests on over 100 crystals, our DFT code's and VASP's mean charges of an element differed by 0.01 e in the median, and by about 0.3 e at most, in perchlorates, where our DFT code's match a calculation with all the electrons."}, "notes": ["A Bader charge is not an oxidation state: in a salt it's usually smaller, and in an alloy it also counts how the atoms share the space.", "Our own script averages the atoms' charges, and gives any maximum of the density on a bond between two like atoms of a non-metal or metalloid to those atoms.", "Electrons between the atoms, as in an electride, count as an atom's unless the density has a maximum there."], "structure": {"cell": {"a": 4.571, "b": 11.275, "c": 10.617}, "sites": [["Ba", "4c", 0, 0.0865, 0.25], ["In", "8f", 0, 0.378, 0.0388], ["Si", "8f", 0, 0.2021, 0.6391]], "relaxed_in": "r²SCAN", "starting_structure": "a calculated one from the Alexandria database"}, "values": {"mean_charges_e": {"Ba": 1.31, "In": 0.03, "Si": -0.69}, "mean_basin_volumes_Å3": {"Ba": 29.3, "In": 28.1, "Si": 25.6}}, "ground_state": {"method": "r²SCAN", "program": "our DFT code", "energy_above_hull_meV_per_atom": 64, "magnetic_order": "none"}, "run_times": {"this_property": ["Our DFT code, r²SCAN single point with Bader charges (10 atoms, 384 k-points): 33 s on 4 vCPUs (AMD EPYC)."]}}